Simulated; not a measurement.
{"formula": "GdGaO3", "space_group": "R-3c", "property": "phonon spectrum", "method": {"name": "harmonic phonons by finite displacements in r²SCAN", "program": "Our DFT code for the forces and phonopy 4.13 for the interpolation, with our own scripts for the force constants and sums", "known_error": "In our tests of r²SCAN, 11 of 136 crystals with a measured structure had an imaginary mode, and in 7 crystals whose lowest mode was at 20i to 73i cm⁻¹, VASP's lay within 9 cm⁻¹ of it."}, "notes": ["The force constants are from frozen waves at 4 distinct wavevectors, on a superlattice that is at least 10 Å across.", "The LO–TO splitting is from Born charges and ε∞ found by perturbation theory in our DFT code with PBEsol, on the crystal as relaxed in PBEsol, so the longitudinal modes and the highest frequency are less sure than the rest.", "The zone's boundary is listed only where a wave doubles the cell.", "A negative frequency is an imaginary one.", "Wavevectors q are in the reciprocal axes of the conventional cell.", "The remaining notes are on the crystal's structure and ground state.", "The gap in r²SCAN is typically 20 to 30% too narrow, by our tests.", "r²SCAN can choose the wrong magnetic order, or give one to a crystal that really has none."], "caution": "Some of these results are doubtful; see the notes after them.", "values": {"has_imaginary_modes": true, "most_imaginary_frequency_cm-1": -35, "most_imaginary_at": "Γ", "highest_frequency_cm-1": 727, "optical_frequencies_at_gamma_cm-1": [-35, -26, -26, 70, 125, 125, 202, 202, 226, 226, 252, 295, 297, 297, 373, 373, 382, 388, 437, 437, 488, 501, 501, 559, 638, 638, 727], "frequencies_at_zone_boundary_cm-1": {"q = (0, 1/2, 1)": [19, 48, 81, 101, 109, 130, 152, 157, 168, 196, 211, 227, 241, 252, 295, 301, 314, 348, 379, 426, 436, 450, 463, 534, 548, 583, 602, 622, 656, 701], "q = (1/2, 0, 1/2)": [46, 46, 70, 70, 95, 95, 135, 135, 158, 158, 235, 235, 265, 265, 273, 273, 328, 328, 374, 374, 442, 442, 526, 526, 555, 555, 573, 573, 712, 712], "q = (0, 0, 3/2)": [78, 78, 78, 78, 85, 85, 194, 194, 194, 194, 233, 233, 264, 264, 264, 264, 387, 387, 439, 439, 439, 439, 464, 464, 564, 564, 564, 564, 694, 694]}, "dispersion_cm-1": {"(ζ, 0, 0)": {"ζ = 0": [-35, -26, -26, 0, 0, 0, 70, 125, 167, 202, 202, 226, 235, 252, 295, 297, 297, 373, 382, 388, 437, 437, 488, 501, 501, 559, 579, 638, 675, 727], "ζ = 1/8*": [-41, 8, 15, 31, 39, 56, 69, 126, 163, 193, 200, 228, 240, 256, 290, 297, 298, 371, 381, 387, 439, 439, 485, 498, 515, 558, 579, 636, 678, 727], "ζ = 3/4*": [61, 69, 78, 85, 105, 106, 146, 162, 175, 197, 201, 252, 257, 266, 271, 290, 329, 371, 389, 394, 436, 469, 486, 518, 530, 549, 577, 607, 682, 710], "ζ = 3/2": [19, 48, 81, 101, 109, 130, 152, 157, 168, 196, 211, 227, 241, 252, 295, 301, 314, 348, 379, 426, 436, 450, 463, 534, 548, 583, 602, 622, 656, 701]}, "(ζ, ζ, 0)": {"ζ = 0": [-35, -26, -26, 0, 0, 0, 70, 125, 167, 202, 202, 226, 235, 252, 295, 297, 297, 373, 382, 388, 437, 437, 488, 501, 501, 559, 579, 638, 675, 727], "ζ = 1/8*": [-53, 16, 46, 62, 67, 70, 89, 130, 159, 186, 192, 229, 250, 264, 283, 288, 304, 367, 379, 385, 439, 442, 491, 496, 528, 556, 579, 630, 682, 726], "ζ = 1/3*": [40, 44, 64, 85, 103, 112, 139, 160, 176, 190, 210, 233, 241, 265, 289, 306, 308, 326, 377, 394, 426, 455, 501, 541, 552, 561, 579, 599, 699, 702], "ζ = 1/2": [19, 48, 81, 101, 109, 130, 152, 157, 168, 196, 211, 227, 241, 252, 295, 301, 314, 348, 379, 426, 436, 450, 463, 534, 548, 583, 602, 622, 656, 701]}, "(0, 0, ζ)": {"ζ = 0": [-26, -26, 0, 0, 0, 70, 125, 125, 168, 202, 202, 226, 226, 295, 297, 297, 373, 373, 382, 388, 415, 437, 437, 488, 501, 501, 630, 638, 638, 727], "ζ = 3/4*": [47, 47, 61, 61, 68, 100, 158, 158, 171, 204, 204, 233, 233, 278, 290, 290, 380, 390, 391, 391, 439, 480, 481, 481, 485, 485, 621, 621, 653, 721], "ζ = 3/2": [78, 78, 78, 78, 85, 85, 194, 194, 194, 194, 233, 233, 264, 264, 264, 264, 387, 387, 439, 439, 439, 439, 464, 464, 564, 564, 564, 564, 694, 694]}}, "density_of_states": {"bin_width_cm-1": 40, "percent_of_modes": [2, 9, 9, 6, 8, 6, 8, 8, 3, 7, 4, 4, 5, 7, 6, 3, 1, 5, 1], "percent_imaginary": 0.5}, "mean_frequency_cm-1": null, "zero_point_energy_meV_per_atom": null, "vibrational_entropy_J_per_K_mol_atoms": null, "isochoric_heat_capacity_J_per_K_mol_atoms": null}, "structure": {"cell": {"a": 5.455, "c": 12.976}, "sites": [["Gd", "6a", 0, 0, 0.25], ["Ga", "6b", 0, 0, 0], ["O", "18e", 0.4154, 0, 0.25]], "relaxed_in": "r²SCAN", "starting_structure": "a calculated one from the Alexandria database"}, "ground_state": {"method": "r²SCAN", "program": "our DFT code", "energy_above_hull_meV_per_atom": 63, "magnetic_order": "antiferromagnetic"}, "notes_on_the_results": {"notes": ["There are imaginary modes at 1 of the 4 wavevectors that were calculated. The lowest calculated mode is 35i cm⁻¹ at Γ. It has 53% of its kinetic energy on O, 36% on Gd and 10% on Ga, and moves the atoms mostly along c. O moves furthest. So the crystal would distort at 0 K, unless zero-point motion prevents it. Heat can make such a structure stable, which harmonic phonons can't show. The interpolation between the waves goes down to 52i cm⁻¹, which may be its own error.", "The optical frequencies at Γ are without the shift of the longitudinal modes, which takes none above the highest.", "The sums over the modes don't count as values, since they need every mode to be real. With every imaginary mode, which is 0.5% of all, taken as a real one of the same size, the sums over the zone give a mean frequency of 322 cm⁻¹, a zero-point energy of 59.9 meV per atom, and at 298 K an entropy of 23.3 and a heat capacity of 19.8 J/(K·mol of atoms).", "The forces are those of its calculated antiferromagnetic order at 0 K.", "The dispersion's lines are in the reciprocal axes of the conventional cell, and run from Γ up to the wave that doubles the primitive cell. A point with * is interpolated, which is least sure for the lowest branches, and can make a real mode imaginary. At ζ = 0 the longitudinal modes have their shift for that direction. A mode with * that lies below the lowest calculated one may be the interpolation's own error. Here the interpolation may well make the lowest modes too soft.", "The remaining notes are on the crystal's structure and ground state.", "Another structure of this formula, one from the Materials Project in space group Pnma, lies 38 meV per atom below the crystal."]}, "run_times": {"this_property": ["Our DFT code, r²SCAN single point, 9 runs (10 atoms, 128 k-points, spin-polarised): 27 to 44 s each on 4 vCPUs (AMD EPYC), summing to 4.7 min.", "Our DFT code, r²SCAN single point, 21 runs (20 atoms, 64 k-points, spin-polarised): 14 to 37 s each on 16 vCPUs, summing to 7.1 min.", "Our DFT code, PBEsol single point, 2 runs (10 atoms, spin-polarised): 8 s (108 k-points) and 12 s (7×7×7 k-mesh) on 4 vCPUs (AMD EPYC).", "Our DFT code, PBEsol relaxation (10 atoms, 108 k-points, spin-polarised, 5 steps): 10 s on 4 vCPUs (AMD EPYC).", "Our DFT code, PBEsol single point with band energies, 2 runs (10 atoms, 7×7×7 k-mesh, spin-polarised): 16 s (bands at 8 k-points) and 20 s (bands at 67 k-points) on 4 vCPUs (AMD EPYC).", "Our DFT code, PBEsol DFPT permittivity and Born charges with their ground state (10 atoms, 108 k-points, further k-points of its own for the field's response, spin-polarised): 16 s on 16 vCPUs (AMD EPYC).", "phonopy, phonon spectrum and thermal properties from given force constants (10 atoms): 3 s on 4 vCPUs (AMD EPYC).", "phonopy, phonon density of states from given force constants (10 atoms): 2 s on 4 vCPUs (AMD EPYC).", "phonopy, phonon dispersion from given force constants (10 atoms): 2 s on 4 vCPUs (AMD EPYC).", "Together these used 2.4 vCPU-hours."]}}